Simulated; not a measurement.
{"formula": "CoPt2", "space_group": "P-3m1", "property": "electric field gradients and quadrupole couplings", "method": {"name": "r²SCAN", "program": "dft", "known_error": "These runs use the DFT code's usual PAW data, as the ground state did."}, "notes": ["The gradients are for atoms at rest. Vzz is the tensor's principal value of largest size. A coupling is the size of eQVzz/h, for the isotope's tabulated quadrupole moment Q (Stone, IAEA, INDC(NDS)-0833, 2021).", "Spin–orbit coupling is left out, which can move the gradients at and beside Pt. In our tests it moved some heavy elements' by next to nothing, and Bi's in Bi₂Se₃ by over half.", "We haven't compared a gradient at Pt with measurement, so the known error doesn't cover it.", "The gradients are those of the magnetic state, whose order, uneven filling of the orbitals or slight distortion can give a site a gradient or an asymmetry that the structure's symmetry forbids. Where it makes a site's atoms differ, the largest is given. An NQR line leaves out the hyperfine field of that order, which would split it.", "The remaining notes are on the crystal's structure and ground state.", "r²SCAN puts the magnetic metals Cr, Fe and Co too low in energy beside many of their compounds, so one that has been made can seem unstable, most of all where that element is among its competing phases.", "r²SCAN can give a metal moments that are too large, or that the real one lacks, and can choose the wrong order."], "caution": "Some of these results are doubtful; see the notes after them.", "structure": {"cell": {"a": 2.715, "c": 6.654}, "sites": [["Co", "1a", 0, 0, 0], ["Pt", "2d", "1/3", "2/3", 0.3143]], "relaxed_in": "r²SCAN", "starting_structure": "a calculated one from the Alexandria database"}, "values": {"sites": {"Co": {"Vzz_1e21_V_per_m2": 3.0, "asymmetry": 0.0, "isotope": "59Co", "quadrupole_coupling_size_MHz": 30.5, "highest_NQR_line_MHz": 6.53}, "Pt": {"Vzz_1e21_V_per_m2": 7.47, "asymmetry": 0.0, "Vzz_axis": "along c"}}}, "ground_state": {"method": "r²SCAN", "program": "dft", "energy_above_hull_meV_per_atom": 40, "magnetic_order": "antiferromagnetic"}, "notes_on_the_results": {"notes": ["By Löwdin's projections in the DFT code, Pt's d orbitals hold 8.99 electrons, and dxy + dx²−y² − (dxz + dyz)/2 − dz² is −0.12, with z along the axis of Vzz. These counts move charge from anions to cations, so they compare only between sites with like neighbours, and to about 0.03 electron. A positive imbalance makes Vzz more positive, but uneven p orbitals, which aren't counted, often outweigh it.", "The gradient at Pt is what is left of large parts that cancel.", "At Co, a coarser mesh of k-points may change the gradient by up to a quarter, or by 0.04 × 10²¹ V/m² where it is small.", "The remaining notes are on the crystal's structure and ground state.", "The crystal lies 40 meV per atom above another structure of this formula, one from Alexandria in space group I4/mmm."]}, "run_times": {"this_property": ["r²SCAN single point with electric field gradients (6 atoms, 4,500 k-points, spin-polarised): 25 s on 16 vCPUs (Intel Xeon).", "r²SCAN single point with electric field gradients on a coarser k-mesh as a check (6 atoms, 2,304 k-points, spin-polarised): 1.9 min on 4 vCPUs (Intel Xeon).", "r²SCAN single point (6 atoms, 2,304 k-points, spin-polarised): 26 s on 16 vCPUs (AMD EPYC).", "Together these used 21 vCPU-minutes."]}}